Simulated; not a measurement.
{"formula": "Zn2Fe3VO8", "space_group": "C2/m", "property": "relaxed structure and formation energy", "method": {"name": "r²SCAN+U (U = 2.5 eV on Fe and 1 eV on V)", "program": "dft", "known_error": "On oxides and halides with a U in our tests, it missed measured formation enthalpies by 0.03 eV per atom and volumes by 1% on average. Its competing phases and elements may have used any of our builds. Put on one zero, their energies agreed within 0.13 meV per atom in nine of ten, but about one magnetic run in fifty ended in another state."}, "notes": ["A learned potential took the relaxation's first steps, and DFT finished it. No distortion of lower symmetry was looked for, except any that an order of spins or orbitals brings, so the crystal may be unstable against one.", "The hull is built from a list of measured and predicted phases of these elements, in the same method. Most of those were relaxed by a learned potential and then loosely by DFT, which in a few left the potential's cell as it was.", "The energies of the metals with a U, and of O₂, F₂ and Cl₂, each have a shift that is fitted to measured formation enthalpies.", "A label such as Fe1 counts that element's sites, in the structure's order.", "The formation energy is relative to hcp Zn, Fe's fitted energy, V's fitted energy and O₂'s fitted energy.", "Our list of phases has no other structure of this formula, so none was compared.", "Its gap is called direct or indirect in the zone of the magnetic cell, which is twice as large as the crystal's primitive cell and folds its bands.", "In our tests on oxides, the gap in r²SCAN with a U missed measured ones by 0.5 eV on average, and was about as often too wide as too narrow.", "r²SCAN+U can choose the wrong magnetic order, or give one to a crystal that really has none.", "With a U, an order of the d orbitals can distort a crystal far more than it really does."], "caution": "Some of these results are doubtful; see the notes after them.", "values": {"formation_energy_eV_per_atom": -1.865, "energy_above_hull_meV_per_atom": 0, "band_gap_eV": 0.81, "gap_is_direct": false, "least_direct_gap_eV": 1.07, "density_g_per_cm3": 5.28, "volume_Å3_per_atom": 10.72, "magnetic_order": "antiferromagnetic", "kind_of_order_is_decided_in_this_method": false, "net_moment_μB_per_formula_unit": 0.0, "dimensions_of_bonding": 3, "is_polar": false, "nearest_neighbours_Å": {"Zn–O": 1.96, "V–O": 2.0, "Fe–O": 2.02}, "neighbours": {"Zn": "4 O (1 at 1.96, 1 at 1.97 and 2 at 1.98 Å) [ZnO₄ tetrahedron]", "Fe1 and Fe2": "6 O at 2.02 to 2.05 Å [FeO₆ octahedron, angles 84 to 96°]", "V": "6 O (4 at 2.00 and 2 at 2.05 Å) [VO₆ octahedron, angles 86 to 94°]", "O1": "1 Zn at 1.97 Å and 3 Fe (1 at 2.02 and 2 at 2.03 Å)", "O2 and O3": "1 Zn at 1.96 to 1.98 Å, 2 Fe at 2.02 to 2.05 Å and 1 V at 2.00 to 2.05 Å"}, "shortest_distances_of_other_pairs_Å": {"Fe–Fe": 2.97, "Fe–V": 2.98, "Zn–Fe": 3.49, "Zn–V": 3.5, "Zn–Zn": 3.64}, "lowest_mixture_of_other_formulas": [{"formula": "ZnFe2O4", "space_group": "Fd-3m", "share_of_atoms": 0.75, "formation_energy_eV_per_atom": -1.705, "structure_is_from": "the Materials Project"}, {"formula": "ZnV2O4", "space_group": "I4_1/a", "share_of_atoms": 0.25, "formation_energy_eV_per_atom": -2.34, "structure_is_from": "the Materials Project"}], "energy_above_that_mixture_meV_per_atom": -1}, "structure": {"cell": {"a": 10.323, "b": 5.95, "c": 5.955, "beta": 124.81}, "sites": [["Zn", "4i", 0.3736, 0, 0.1227], ["Fe", "2a", 0, 0, 0], ["Fe", "4f", 0.25, 0.25, 0.5], ["V", "2c", 0, 0, 0.5], ["O", "4i", 0.238, 0, 0.2571], ["O", "4i", 0.2421, 0, 0.7215], ["O", "8j", 0.0087, 0.2288, 0.2628]], "relaxed_in": "r²SCAN+U (U = 2.5 eV on Fe and 1 eV on V)", "before_relaxation": {"source": "a guess, made by putting other elements into another crystal's structure, and relaxing or resizing it with learned potentials", "space_group": "R-3m", "cell": {"a": 5.932, "c": 14.548}, "sites": [["Zn", "6c", 0, 0, 0.3727], ["Fe", "9d", 0.5, 0, 0.5], ["V", "3a", 0, 0, 0], ["O", "6c", 0, 0, 0.2387], ["O", "18h", 0.152, 0.848, 0.0831]]}}, "notes_on_the_results": {"notes": ["The crystal's structure is within 0.1 Å of space group R-3m.", "The crystal's relaxation began in space group R-3m with 14 atoms in the primitive cell, and didn't keep that symmetry.", "Through its 4 O, Zn shares corners with 9 Fe and 3 V. Through its 6 O, each Fe shares edges with 4 Fe and 2 V, and corners with 6 Zn. Through its 6 O, V shares edges with 6 Fe, and corners with 6 Zn.", "The magnetic order is undecided, since the lowest states are too close to rank with confidence.", "The gap depends on the order: in r²SCAN+U and on the same k-points, another state, with a net moment of 13.0 μB per formula unit, has a gap that is 0.40 eV narrower.", "Occupations of the d shells' natural orbitals, out of 1 for each spin, with U = 2.5 eV on Fe and 1 eV on V: Fe1, majority 1.00 × 3, 0.99 × 2 and minority 0.27 × 2, 0.10, 0.08 × 2; Fe2, majority 1.00 × 3, 0.99 × 2 and minority 0.29, 0.26, 0.10, 0.08 × 2; V, majority 0.97, 0.94, 0.28, 0.24, 0.14 and minority 0.23, 0.21, 0.10, 0.08 × 2.", "The electrons with a U may settle in several states, and this is the lowest that a search found in this cell. The orbitals with a U have less symmetry than the starting structure, and the atoms were free to follow."]}, "run_times": {"relaxation_and_ground_state": ["The learned potential PET-OMat, first guess at the structure, which DFT may not use (14 atoms): 10 s on 4 vCPUs (AMD EPYC).", "r²SCAN+U single point (14 atoms, 4×4×4 k-mesh, spin-polarised): 22 s on 4 vCPUs (AMD EPYC).", "r²SCAN+U search for the lowest filling of the orbitals, 4 runs (spin-polarised, light settings): from 41 s (28 atoms, 15 k-points) to 1.9 min (14 atoms, 16 k-points) on 4 vCPUs (AMD EPYC), summing to 5.2 min.", "r²SCAN+U single point, 16 runs: from 9 s (14 atoms, 5×5×5 k-mesh, light settings) to 31 s (28 atoms, 24 k-points, spin-polarised, light settings) on 4 vCPUs (AMD EPYC), summing to 6.2 min.", "r²SCAN+U single point, 13 runs (spin-polarised): from 14 s (14 atoms, 5×5×5 k-mesh, light settings) to 49 s (28 atoms, 147 k-points) on 16 vCPUs (AMD EPYC), summing to 5.1 min.", "r²SCAN+U relaxation, 8 runs (spin-polarised): from 19 s (14 atoms, 5×5×5 k-mesh, 5 steps) to 3.2 min (14 atoms, 5×5×5 k-mesh, 17 steps) on 16 vCPUs (AMD EPYC), summing to 6.8 min.", "r²SCAN+U single point with band energies, 2 runs (28 atoms, 147 k-points, spin-polarised): 45 s (bands at 37 k-points) and 1.8 min (bands at 150 k-points) on 16 vCPUs (AMD EPYC).", "Together these used 4.7 vCPU-hours."]}}